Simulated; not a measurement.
{"property": "XPS core-level shifts at a defect", "host": "α-quartz SiO₂", "formula": "SiO2", "space_group": "P3_221", "defect": "As on a site of Si next to Sn on a site of Si", "symbol": "As_Si–Sn_Si(+1)", "charge": 1, "series": ["Core-level shifts of As in α-quartz SiO₂", "Core-level shifts of Sn in α-quartz SiO₂", "Core-level shifts of the host's atoms around a guest on a site of Si next to Sn on a site of Si in α-quartz SiO₂"], "method": "Every value is calculated by DFT, and not measured, in the plane-wave PAW program VASP 6.6.1. The cell has 144 sites, on a lattice from r²SCAN in our DFT code, with one mean-value k-point, a cutoff of 410 eV and the PAW files As_GW, O, Si_GW and Sn_d. The start is the lowest state of this charge in an earlier search of many sites, shapes and spins, in r²SCAN and HSE06. Its relaxation is in the meta-GGA r²SCAN, as a closed shell. That state's bonds, charges and core levels are used to choose at most three atoms, within 5.5 Å of the defect. On that structure, r²SCAN, the screened hybrid HSE06 and the GGA PBEsol give each one's binding energy as the difference of two total energies (ΔSCF), without and with a whole core hole. Its electron leaves the cell, the valence electrons relax, and the atoms and the other core electrons are held. The hole has no spin, and there is no spin–orbit coupling. Such an energy holds a constant of the PAW file, so only its shift is given, from a reference in the same supercell. Our own code aligns each cell with the perfect one by its far atoms' core levels, and takes out the potential of a charged defect's images, as Kumagai and Oba's point charges (Phys. Rev. B 89, 195205) in the crystal's calculated static permittivity. Bader charges are from critic2, with the smooth valence density summed in the whole density's basins, so they can differ from all-electron ones. The warm-ups start from neutral atoms' density, which in a charged cell draws a harmless warning from VASP's mixer (BRMIX).", "definitions": "A positive shift is to a higher binding energy. It's that between two peaks of one sample, with one Fermi level, in the limit of few defects. A defect that moves the Fermi level also moves all the peaks together, which isn't counted. A charged defect's own potential is counted, with no screening by free carriers or by a nearby defect of the other sign. The initial-state part is from the Kohn–Sham core level in the ground state, and the screening part is the rest, which is negative where the electrons screen the hole better than at the reference. The final state is the one that an SCF with a closed shell reached, and there are no satellites, widths or intensities. Few atoms lie beside a dilute defect, so a shift doesn't show that its peak could be seen. A small v is a vacancy.", "lab_check": "This method missed its lab check, whose mark was a mean miss of 25%. On 36 shifts of a host's atom with one or two known bonds changed, r²SCAN's mean miss was 0.63 eV, or 56% of the measured shifts' mean size (59% in HSE06 and 52% in PBEsol). Of the 34 that were measured at 0.3 eV or more, it gave 33 the right sign and 1 almost no shift, but it gave the smaller shift of Si–H in silicon the wrong sign. All are lines of O, C, Si, Ge or As, so no metal's line was checked, and none was measured at a lone defect in a bulk crystal. They are of the same bond at a surface, at an interface or in a film, where its strain, screening and charge differ. Our shift was too large in 13 of the 14 where our defect was charged (mostly O–H), and too small in 15 of the 22 where it was neutral. On 6 shifts between two forms of a guest, mostly in heavily doped or implanted samples, r²SCAN's mean miss was 2.55 eV (89%), with every sign right. Most of that miss is from two shifts in SiO₂ between forms of opposite charge, which it made about 2.5 times too large.", "known_error": "In our tests in r²SCAN, a cell about twice as large moved 35 shifts at 16 charged defects by a mean 0.02 eV (1.5% of their mean size) and at most 0.08, and 12 shifts at 6 neutral ones by a mean 0.04 eV (6%) and at most 0.15, at a deep defect in silicon. A cutoff of 600 eV with harder PAW files for the light elements moved 20 shifts by a mean 0.01 eV (0.7%). Like atoms' core levels in the perfect cells differ by up to 0.04 eV, and mostly by under 0.01, so a shift of under 0.1 eV means little. Searching 61 defects again, with three times the random moves, found a lower state at 7 of their 183 stable charges (4%).", "notes": ["This PAW file for As freezes the shallow 3d shell that holds the hole, which can put its shifts off, above all beside O or F. "], "lines": [{"line": "As 3d", "atom": "As1", "which": "the defect's own As", "neighbours_in_r²SCAN": "4 O at 1.67 to 1.69 Å", "Bader_charge_in_r²SCAN_e": 2.81, "against": "the line of As_Si(+1) in the same crystal", "shift_eV": {"r²SCAN": -0.31, "HSE06": -0.31, "PBEsol": -0.29}, "agreement_between_methods": "The three methods agree on the sign. They span 0.02 eV, or 7% of their mean size.", "parts_in_r²SCAN_eV": {"initial_state": -0.28, "screening": -0.03}, "alignment_and_images_included_in_r²SCAN_eV": 0.06, "reference_sites_in_r²SCAN": [{"neighbours": "4 O at 1.68 Å", "Bader_charge_e": 2.83}]}, {"line": "Sn 3d", "atom": "Sn2", "which": "the defect's own Sn", "neighbours_in_r²SCAN": "4 O at 1.89 to 2.00 Å", "Bader_charge_in_r²SCAN_e": 2.53, "against": "the line of Sn_Si(0) in the same crystal", "shift_eV": {"r²SCAN": 1.15, "HSE06": 1.17, "PBEsol": 1.11}, "agreement_between_methods": "The three methods agree on the sign. They span 0.06 eV, or 5% of their mean size.", "parts_in_r²SCAN_eV": {"initial_state": 1.22, "screening": -0.07}, "alignment_and_images_included_in_r²SCAN_eV": 0.72, "reference_sites_in_r²SCAN": [{"neighbours": "4 O at 1.91 to 1.92 Å", "Bader_charge_e": 2.53}]}, {"line": "O 1s", "atom": "O3", "which": "the O whose bonds the defect changes most, or one of several such, which is on or near a site of its own, 1.7 Å from the nearest part of the defect", "neighbours_in_r²SCAN": "1 As at 1.67 Å and 1 Sn at 2.00 Å", "Bader_charge_in_r²SCAN_e": -1.17, "against": "the line of O in the perfect crystal", "shift_eV": {"r²SCAN": 1.47, "HSE06": 1.54, "PBEsol": 1.4}, "agreement_between_methods": "The three methods agree on the sign. They span 0.14 eV, or 10% of their mean size.", "parts_in_r²SCAN_eV": {"initial_state": 2.35, "screening": -0.88}, "alignment_and_images_included_in_r²SCAN_eV": 0.81, "reference_sites_in_r²SCAN": [{"neighbours": "2 Si at 1.61 to 1.62 Å", "Bader_charge_e": -1.62}]}], "structure_in_r²SCAN": {"shape": "One As lies on a 4-fold site of Si, with 4 O at 1.67 to 1.69 Å. One Sn lies on a 4-fold site of Si, with 4 O at 1.89 to 2.00 Å. Those two atoms are 3.36 Å apart.", "largest_force_eV_per_Å": 0.02, "triplet_above_the_closed_shell_at_this_structure_and_k_point_eV": 4.9, "nearest_and_most_shifted_atoms": {"columns": "atom, x, y and z (Å from the defect's middle), Bader charge (e), and initial-state shift (eV; As 3d, O 1s, Si 2p and Sn 3d) from its own site in the perfect crystal, or for one of the defect's own atoms from its reference", "rows": ["As1 0.855 -1.054 0.987 +2.81 -0.28", "Sn2 -0.855 1.054 -0.987 +2.53 +1.22", "O3 0.320 0.453 0.515 -1.17 +2.35", "O4 2.432 -0.857 1.518 -1.33 +2.36", "O5 -0.114 -1.674 2.222 -1.33 +2.42", "O6 0.819 -2.141 -0.307 -1.33 +2.43", "O7 -1.937 2.383 -0.180 -1.41 +0.97", "O8 -1.890 -0.460 -1.485 -1.41 +1.02", "O9 0.423 1.559 -2.311 -1.40 +1.00", "Si10 -1.660 -1.333 2.769 +3.23 +1.24", "Si11 1.855 -3.322 -0.890 +3.23 +1.21", "Si12 3.403 -1.391 2.769 +3.23 +1.14", "Si13 0.891 3.039 -2.779 +3.22 +0.52", "Si14 -1.712 -1.470 -2.748 +3.22 +0.60", "Si15 -1.709 3.446 1.024 +3.22 +0.54", "O16 -2.542 2.780 -3.238 -1.62 +0.81", "O17 -2.564 -0.870 1.518 -1.62 +1.07"]}, "references": {"As_Si(+1)": "One As lies on a 4-fold site of Si, with 4 O at 1.68 Å.", "Sn_Si(0)": "One Sn lies on a 4-fold site of Si, with 4 O at 1.91 to 1.92 Å."}, "primitive_cell_Å": ["4.9192 0.0000 0.0000", "-2.4596 4.2602 0.0000", "0.0000 0.0000 5.4160"], "supercell_matrix": [[-2, 1, 0], [-2, -3, 0], [2, 1, 2]], "nearest_image_Å": 13}, "run_times": ["r²SCAN relaxation in VASP, with core levels and a triplet's single point (144 atoms): 852 s on 16 vCPUs (AMD EPYC).", "r²SCAN relaxation of the perfect cell in VASP, with core levels and Bader charges (144 atoms): 271 s on 16 vCPUs (Intel Xeon).", "r²SCAN relaxation in VASP, with core levels, a triplet's single point and Bader charges, 2 runs (144 atoms): 1,082 to 1,133 s each on 16 vCPUs (AMD EPYC).", "r²SCAN single point in VASP, and its Bader charges in critic2, 4 runs (144 atoms): 168 to 231 s each on 16 vCPUs (AMD EPYC, Intel Xeon).", "r²SCAN single points without a core hole and with each, in VASP, from a semilocal warm-up, 4 runs (144 atoms): 248 to 1,022 s each on 16 vCPUs (AMD EPYC, Intel Xeon).", "HSE06 single point without a core hole, in VASP, from a semilocal warm-up, 4 runs (144 atoms): 596 to 739 s each on 16 vCPUs (AMD EPYC, Intel Xeon).", "HSE06 single point with a core hole, in VASP, from a semilocal warm-up, 6 runs (144 atoms): 665 to 1,128 s each on 16 vCPUs (AMD EPYC, Intel Xeon).", "PBEsol single points without a core hole and with each, in VASP, from a semilocal warm-up, 4 runs (144 atoms): 157 to 492 s each on 16 vCPUs (AMD EPYC).", "PBEsol single point without a core hole, in VASP, from a semilocal warm-up (144 atoms): 74 s on 16 vCPUs (Intel Xeon)."]}